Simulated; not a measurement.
{"formula": "InGaN2", "space_group": "Pmc2_1", "property": "point defect", "of": {"defect": "N on In's site"}, "method": {"name": "DD-RSH-CAM supercell at one k-point, with the atoms held where r²SCAN left them after a search in PBEsol, and corrected for its size", "program": "VASP 6.6.1, with our DFT code for the band gap and the permittivities, and pydefect 0.10.1 for the correction", "known_error": "This sort of defect wasn't checked systematically, but donors' levels deeper than 0.1 eV were 0.4 eV from measured ones on average, and anion vacancies' 0.2 eV."}, "notes": ["Charges from +2 to −2 were calculated, in a supercell of 64 atoms whose images lie 10.4 Å apart. There, at one mean-value k-point, away from Γ, VASP relaxed 17 defect structures with PBEsol, and then, with r²SCAN, the best at each charge that the defect held. A relaxation stops, often at its first step in the second functional, once it is predicted to gain under 4 meV more in the first or 8 meV in the second, and that gain is counted. One that runs out of steps may have up to 50 meV left. The size correction (after Kumagai and Oba) uses a static permittivity of 11.2 to 12.4 by axis.", "VASP then ran DD-RSH-CAM on four of the defect's structures and on the perfect cell, with the atoms held. Those are the states that were stable in r²SCAN or might become so, and the hybrid hasn't tested any other charge. The valence-band top is the perfect cell's highest level, moved by r²SCAN's step from its k-point to the true top, and the gap of 1.7 eV is DD-RSH-CAM's by our DFT code. DD-RSH-CAM's share of exact exchange falls from 100% at short range to 15% at long range, which is the inverse of the crystal's electronic permittivity, and is half way between at 0.3 Å.", "Only the nearest neighbours are listed, so longer bonds may be left out."], "caution": "Some of these results are doubtful; see the notes after them.", "structure": {"cell": {"a": 3.344, "b": 5.855, "c": 5.452}, "sites": [["In", "2a", 0, 0.1736, 0], ["Ga", "2b", 0.5, 0.3394, 0.499], ["N", "2a", 0, 0.1838, 0.6014], ["N", "2b", 0.5, 0.3573, 0.1423]], "relaxed_in": "r²SCAN", "starting_structure": "an ordered model of a disordered alloy, made by putting other elements into a structure from the Materials Project or the Crystallography Open Database and relaxing it with the learned potential PET-OMat"}, "values": {"host_band_gap_eV": 1.72, "stable_charges": null, "transition_levels": [{"charges": "+2/0", "above_valence_band_eV": 1.06, "below_conduction_band_eV": 0.67}]}, "ground_state": {"method": "r²SCAN", "program": "our DFT code", "energy_above_hull_meV_per_atom": 33, "magnetic_order": "none"}, "notes_on_the_results": {"notes": ["The study in r²SCAN has these doubts. A separate search, for the crystal's doping limits, found this defect lower, with a formation energy at the valence-band top of 4.21 eV at a charge of +3. So which charges are stable isn't settled, nor is any level or energy that this undercuts. The hybrid ran only on its structures, so a level beside a charge of +3 isn't settled here either.", "As the Fermi level rises through the gap, the defect's charge seems to go from +2 to 0. (+2/0) lies 1.06 eV above the valence-band top and 0.67 eV below the conduction-band bottom. It takes more than one electron at once (negative U), and there the charge +1 lies 0.19 eV higher. No negative state was found to be stable in the gap (though the crossing (0/−1) lies only 0.28 eV inside the conduction band).", "Counting from the valence-band top, the study from r²SCAN's energies, in HSE06's gap of 1.6 eV, has (+2/0) at 0.83 eV. That puts (+2/0) 0.76 eV below HSE06's conduction-band bottom.", "At a charge of +2, it has 3 N at 1.35 to 1.39 Å, where In had 4 N at 2.13 to 2.17 Å, and lies 0.8 Å off the site, and one N atom has moved 0.8 Å towards the defect's site. At a charge of 0, it has 2 N at 1.35 Å, where In had 4 N at 2.13 to 2.17 Å, and lies 0.8 Å off the site.", "At a charge of 0, DD-RSH-CAM leaves a force of 1.7 eV/Å, net of any in the perfect cell, on an atom, so that state might gain up to some tenths of an eV by relaxing.", "The remaining notes are on the crystal's structure and ground state.", "At its size, the gap in r²SCAN is typically 20 to 40% too narrow, by our tests, and can be under half the real one."]}, "run_times": {"this_property": ["Our DFT code, r²SCAN DFPT permittivity and Born charges with their ground state (8 atoms, 224 k-points, further k-points of its own for the field's response): 18 s on 16 vCPUs (AMD EPYC).", "Our DFT code, RPA@r²SCAN dielectric matrix at one q-point with its ground state (8 atoms, 4 k-points, 958 empty bands, 150 eV screening cutoff): 11 s on 16 vCPUs (AMD EPYC).", "Our DFT code, DD-RSH-CAM single point (8 atoms, 160 k-points): 33 s on 16 vCPUs (AMD EPYC).", "Our DFT code, r²SCAN single point (8 atoms, 90 k-points): 5 s on 4 vCPUs (AMD EPYC).", "Our DFT code, HSE06 single point (8 atoms, 160 k-points): 19 s on 16 vCPUs (AMD EPYC).", "Our DFT code, r²SCAN single point with band energies (8 atoms, 250 k-points, bands at 4 k-points): 8 s on 4 vCPUs (AMD EPYC).", "Our DFT code, r²SCAN DFPT Γ-point phonons, permittivity and Born charges with their ground state (8 atoms, 224 k-points, further k-points of its own for the field's response): 33 s on 16 vCPUs (AMD EPYC).", "pydefect, finite-size charge corrections, 19 runs: 2 to 4 s each on 4 vCPUs, summing to 55 s.", "Its runs, timed or not, include those on the perfect crystal, and the semilocal search for the defect's structures."]}}